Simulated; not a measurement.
{"formula": "SrRuO3", "space_group": "C2/m", "property": "Mössbauer parameters", "of": {"nucleus": "99Ru"}, "method": {"name": "r²SCAN", "program": "dft", "known_error": "In our tests its isomer shifts missed 11 measured ones by 0.06 mm/s on average, of a range of 1.9."}, "notes": ["The parameters are for atoms at rest. Velocities are for the γ ray of 89.4 keV. The coupling is eQVzz, for the excited level's tabulated quadrupole moment Q of +231 mb (Stone, IAEA, INDC(NDS)-0833, 2021).", "The isomer shift is against Ru metal, from the density at the nucleus by a straight line that is fitted to the measured shifts of 11 sites. Four of those are complex ions, which we calculated in salts of our own choice. We haven't compared this nucleus's calculated couplings with measured ones."], "caution": "The crystal's structure or ground state is in some doubt; see the notes after the results.", "structure": {"cell": {"a": 12.265, "b": 3.174, "c": 6.7, "beta": 100.74}, "sites": [["Sr", "4i", 0.0993, 0, 0.3726], ["Ru", "4i", 0.2993, 0, 0.143], ["O", "4i", 0.1404, 0, 0.0014], ["O", "4i", 0.2496, 0, 0.6985], ["O", "4i", 0.433, 0, 0.334]], "relaxed_in": "r²SCAN", "starting_structure": "a calculated one from the Alexandria database"}, "values": {"sites": {"Ru": {"isomer_shift_mm_per_s": -0.2, "quadrupole_coupling_mm_per_s": 0.66, "Vzz_1e21_V_per_m2": 8.57, "asymmetry": 0.37, "Vzz_axis": "towards a neighbouring O"}}}, "ground_state": {"method": "r²SCAN", "program": "dft", "energy_above_hull_meV_per_atom": 131, "magnetic_order": "none"}, "notes_on_the_results": {"notes": ["By Löwdin's projections, Ru's d orbitals hold 6.35 electrons, and dxy + dx²−y² − (dxz + dyz)/2 − dz² is +0.50, with z along the axis of Vzz. These counts move charge from anions to cations, so they compare only between sites with like neighbours, and to about 0.03 electron. A positive imbalance makes Vzz more positive, but uneven p orbitals, which aren't counted, often outweigh it.", "The remaining notes are on the crystal's structure and ground state.", "The crystal lies 131 meV per atom above another structure of this formula, one from the Materials Project in space group Pnma.", "At its size, the gap in r²SCAN is typically 20 to 40% too narrow, by our tests, and can be under half the real one."]}, "run_times": {"this_property": ["r²SCAN single point with electric field gradients (10 atoms, 360 k-points): 15 s on 4 vCPUs (AMD EPYC).", "r²SCAN single point (10 atoms, 360 k-points): 21 s on 4 vCPUs (AMD EPYC).", "Together these used 2.4 vCPU-minutes."]}}